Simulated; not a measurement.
{"material": "amorphous Al₀.₇Lu₀.₃O₀.₉₁N₀.₃₉ on GaN", "family": "amorphous insulators on GaN and silicon carbide", "design": {"channel": "GaN", "host": "Al", "guest": "Lu", "share": 0.3, "nitrogen": 0.3}, "what": "one cell of amorphous Al₀.₇Lu₀.₃O₀.₉₁N₀.₃₉", "formula": "Al37Lu16N21O48", "method": "Quenched from the melt with the learned potential PET-MAD, which also gave the vibrations, and relaxed with its cell in r²SCAN (our DFT code). The gap with vibrations is from one snapshot, so its difference from the gap at rest is noisy. A gap is at Γ. It passes over one filled level for every 20 anions, and up to as many empty ones that are spread over fewer than ten atoms. The optical permittivity is from r²SCAN in VASP.", "check_against_measurements": {"summary": "Barriers for holes were compared with 18 photoemission values from three groups, mostly of simple oxides on GaN. A change of insulator within one group's values was 0.63 eV off, against 1.03 eV for predicting no change, but among the metal oxides alone it was hardly better than predicting no change. Barriers for electrons failed the same check (1.6 eV off, no better than no change), and oxynitrides, the interface's own dipole and the other properties are unchecked.", "properties": {"barrier for holes": {"bar": "missed, with an error in a change of 0.63 eV, where 0.5 was allowed and predicting no change gives 1.03", "least_change_taken_as_resolved": "0.65 eV"}}, "failed": {"barrier for electrons": "an error in a change of 1.63 eV, against a bar of 0.50 and 1.60 for predicting no change"}}, "known_limit": "Against 12 measured cases on GaN and SiC, ten of this method's conduction edges were within about 0.8 eV, as often high as low. MgO's was about 3 eV too low, and that of an oxide of Al and Ti 1.5 eV too high. So a change in the barrier for electrons between insulators was no better than predicting none.", "caveats": ["By our own rule, a cell is partly crystallised if its cations' strongest Bragg peak is over half a perfect crystal's. Glassy ones have 0.15 to 0.4 of it, and some lie between.", "The hybrid's gaps of these glasses can miss those of real films by about 2 eV either way. Silica's is 9.9 eV against a measured 8.9 (Afanas'ev and Stesmans, 2000), and MgO's barriers on GaN are 2.3 eV for holes and 0.1 for electrons, against a measured 1.2 and 2.8 (Supardan and colleagues, 2019)."], "quench_ps": 13.8, "partly_crystallised": false, "gap_ev": {"r2scan": 3.105, "hse06": 3.96, "dielectric_dependent_pbe0": 4.939, "dielectric_dependent_pbe0_with_vibrations": 4.849}, "cations": {"Al": {"anions_around": 4.162, "median_bond_angstrom": 1.837}, "Lu": {"anions_around": 6.375, "median_bond_angstrom": 2.281}}, "largest_force_left_ev_angstrom": 0.047, "structure_from_learned_potential": {"lattice_angstrom": [[11.419, 0.0, 0.0], [0.0, 11.419, 0.0], [0.0, 0.0, 11.419]], "sites_fractional": [["Lu", 0.9599, 0.1393, 0.5496], ["O", 0.8085, 0.2586, 0.3068], ["N", 0.4377, 0.2582, 0.9917], ["O", 0.9173, 0.3444, 0.5056], ["Al", 0.0115, 0.8513, 0.9272], ["O", 0.9413, 0.8596, 0.2709], ["O", 0.4538, 0.47, 0.9362], ["Al", 0.3361, 0.373, 0.9478], ["Al", 0.3613, 0.7786, 0.426], ["Lu", 0.2, 0.9059, 0.6347], ["Lu", 0.8958, 0.592, 0.064], ["O", 0.8675, 0.03, 0.4254], ["O", 0.7824, 0.7864, 0.4503], ["Al", 0.4253, 0.3553, 0.3455], ["O", 0.6138, 0.1556, 0.7954], ["Al", 0.8088, 0.6514, 0.3557], ["N", 0.2614, 0.7392, 0.548], ["Lu", 0.5342, 0.4012, 0.1148], ["N", 0.5165, 0.8749, 0.8688], ["Al", 0.2566, 0.1815, 0.4855], ["O", 0.2593, 0.0633, 0.576], ["N", 0.7883, 0.6852, 0.2055], ["O", 0.5064, 0.7173, 0.4466], ["Al", 0.4352, 0.6157, 0.9043], ["O", 0.3646, 0.4816, 0.659], ["N", 0.0275, 0.0019, 0.981], ["Al", 0.5887, 0.2451, 0.9177], ["O", 0.627, 0.0385, 0.5994], ["O", 0.4583, 0.4689, 0.4431], ["N", 0.7127, 0.5466, 0.4354], ["Al", 0.912, 0.0726, 0.0636], ["Al", 0.5057, 0.781, 0.7393], ["O", 0.547, 0.0431, 0.0489], ["O", 0.9237, 0.7001, 0.6472], ["Al", 0.3344, 0.9372, 0.2385], ["Al", 0.4742, 0.0938, 0.3512], ["O", 0.2201, 0.443, 0.0402], ["N", 0.2889, 0.7744, 0.28], ["Al", 0.6957, 0.1647, 0.6575], ["O", 0.398, 0.0878, 0.2158], ["Lu", 0.9864, 0.5834, 0.7842], ["Lu", 0.0679, 0.3403, 0.9494], ["N", 0.6638, 0.2464, 0.0705], ["Lu", 0.085, 0.3645, 0.449], ["Al", 0.7899, 0.3013, 0.9965], ["N", 0.6349, 0.1019, 0.313], ["Al", 0.8265, 0.8397, 0.1572], ["O", 0.0831, 0.1941, 0.8439], ["Al", 0.683, 0.5219, 0.898], ["O", 0.8749, 0.874, 0.8187], ["Al", 0.9304, 0.3075, 0.217], ["Al", 0.5499, 0.5794, 0.3818], ["O", 0.0843, 0.7977, 0.7834], ["O", 0.8811, 0.1811, 0.9549], ["O", 0.292, 0.9709, 0.78], ["N", 0.8476, 0.194, 0.7038], ["Al", 0.6622, 0.2531, 0.3697], ["Al", 0.1791, 0.6146, 0.0313], ["O", 0.0536, 0.5656, 0.9518], ["O", 0.5843, 0.6354, 0.853], ["O", 0.4565, 0.8744, 0.6252], ["N", 0.1543, 0.2169, 0.1082], ["O", 0.4207, 0.8608, 0.1176], ["O", 0.3008, 0.0369, 0.9911], ["Al", 0.1163, 0.1315, 0.2535], ["Lu", 0.1099, 0.8202, 0.196], ["O", 0.1403, 0.7867, 0.0089], ["N", 0.7877, 0.0049, 0.1473], ["O", 0.8971, 0.3807, 0.0794], ["Lu", 0.4807, 0.0327, 0.7315], ["Lu", 0.7237, 0.7867, 0.8722], ["O", 0.6544, 0.7939, 0.057], ["Al", 0.4075, 0.1212, 0.0641], ["Al", 0.0708, 0.5505, 0.2957], ["Al", 0.3903, 0.7057, 0.1688], ["N", 0.023, 0.0189, 0.6861], ["O", 0.1524, 0.5529, 0.6767], ["O", 0.8144, 0.6121, 0.882], ["N", 0.0584, 0.3958, 0.2576], ["Lu", 0.7544, 0.6483, 0.5994], ["O", 0.1606, 0.5341, 0.4199], ["O", 0.9598, 0.624, 0.3799], ["Al", 0.7736, 0.4071, 0.5166], ["Al", 0.6523, 0.1032, 0.1431], ["O", 0.2355, 0.3558, 0.8322], ["Al", 0.3045, 0.6251, 0.6498], ["Al", 0.2303, 0.4152, 0.6926], ["O", 0.7909, 0.474, 0.6591], ["N", 0.5151, 0.6112, 0.22], ["O", 0.6784, 0.5292, 0.0543], ["Lu", 0.4764, 0.3331, 0.5886], ["O", 0.201, 0.2993, 0.595], ["N", 0.6631, 0.2859, 0.5333], ["N", 0.3353, 0.6668, 0.0179], ["O", 0.3768, 0.6906, 0.7734], ["N", 0.119, 0.1823, 0.4038], ["O", 0.4266, 0.9417, 0.385], ["O", 0.9617, 0.403, 0.8073], ["N", 0.7105, 0.3669, 0.8682], ["Al", 0.9088, 0.8795, 0.42], ["Al", 0.8146, 0.0916, 0.293], ["Al", 0.1997, 0.3553, 0.1718], ["Al", 0.5399, 0.8932, 0.0239], ["N", 0.4053, 0.2214, 0.4344], ["O", 0.4057, 0.2082, 0.7064], ["O", 0.0881, 0.6258, 0.1651], ["O", 0.5693, 0.3442, 0.287], ["N", 0.1808, 0.9928, 0.2031], ["O", 0.6522, 0.7737, 0.6807], ["O", 0.9048, 0.7851, 0.0303], ["Al", 0.6461, 0.6562, 0.1425], ["Al", 0.967, 0.862, 0.692], ["O", 0.0224, 0.8521, 0.5217], ["Lu", 0.3037, 0.8534, 0.9278], ["Al", 0.9569, 0.1105, 0.813], ["Lu", 0.5964, 0.8852, 0.5028], ["Al", 0.8286, 0.3493, 0.7526], ["Al", 0.1608, 0.0649, 0.0502], ["Lu", 0.2328, 0.1508, 0.7484], ["Lu", 0.083, 0.6674, 0.5245], ["O", 0.9572, 0.146, 0.2054], ["O", 0.3424, 0.379, 0.223]]}, "structure_after_r2scan": {"lattice_angstrom": [[11.356, 0.169, 0.17], [0.169, 11.346, 0.144], [0.17, 0.144, 11.567]], "sites_fractional": [["Lu", 0.9591, 0.1373, 0.542], ["O", 0.8052, 0.2604, 0.3041], ["N", 0.4392, 0.258, 0.9924], ["O", 0.9122, 0.3418, 0.5024], ["Al", 0.0155, 0.8506, 0.9258], ["O", 0.9419, 0.854, 0.2707], ["O", 0.4556, 0.4656, 0.9214], ["Al", 0.3383, 0.3704, 0.939], ["Al", 0.3621, 0.7746, 0.4226], ["Lu", 0.2106, 0.9005, 0.6414], ["Lu", 0.8969, 0.5882, 0.0635], ["O", 0.8671, 0.0296, 0.4231], ["O", 0.7796, 0.7881, 0.4477], ["Al", 0.4197, 0.3618, 0.345], ["O", 0.6089, 0.1662, 0.7917], ["Al", 0.8072, 0.652, 0.356], ["N", 0.2657, 0.7367, 0.5484], ["Lu", 0.5302, 0.4029, 0.1144], ["N", 0.5156, 0.8757, 0.8717], ["Al", 0.2537, 0.1809, 0.4842], ["O", 0.2564, 0.0606, 0.5739], ["N", 0.7891, 0.6818, 0.206], ["O", 0.5093, 0.7181, 0.4495], ["Al", 0.4375, 0.6146, 0.9052], ["O", 0.3674, 0.477, 0.6608], ["N", 0.0415, 0.9822, 0.0132], ["Al", 0.5908, 0.2501, 0.9175], ["O", 0.6296, 0.0386, 0.6057], ["O", 0.4542, 0.4697, 0.443], ["N", 0.7112, 0.546, 0.4352], ["Al", 0.9153, 0.0651, 0.0685], ["Al", 0.508, 0.7811, 0.7446], ["O", 0.5534, 0.0397, 0.0486], ["O", 0.923, 0.7022, 0.6504], ["Al", 0.3353, 0.9354, 0.2426], ["Al", 0.4716, 0.0949, 0.3472], ["O", 0.2242, 0.4419, 0.0345], ["N", 0.2889, 0.7754, 0.2823], ["Al", 0.6945, 0.1682, 0.6552], ["O", 0.4009, 0.0869, 0.2143], ["Lu", 0.9929, 0.5899, 0.7872], ["Lu", 0.0705, 0.3432, 0.9486], ["N", 0.6605, 0.2458, 0.0708], ["Lu", 0.0799, 0.3685, 0.4458], ["Al", 0.7911, 0.2931, 0.9961], ["N", 0.6343, 0.1021, 0.3134], ["Al", 0.8291, 0.8361, 0.1579], ["O", 0.0745, 0.1878, 0.8544], ["Al", 0.6876, 0.5237, 0.9011], ["O", 0.8781, 0.8844, 0.8229], ["Al", 0.9301, 0.3074, 0.2147], ["Al", 0.551, 0.5792, 0.3841], ["O", 0.0827, 0.7958, 0.7791], ["O", 0.8718, 0.1614, 0.9516], ["O", 0.2885, 0.9719, 0.7858], ["N", 0.8454, 0.1997, 0.7], ["Al", 0.6585, 0.254, 0.3681], ["Al", 0.1833, 0.6143, 0.0297], ["O", 0.0569, 0.5623, 0.9537], ["O", 0.5871, 0.639, 0.8557], ["O", 0.454, 0.8782, 0.6339], ["N", 0.1512, 0.2214, 0.1111], ["O", 0.4204, 0.8599, 0.1179], ["O", 0.3058, 0.04, 0.9946], ["Al", 0.115, 0.1334, 0.2566], ["Lu", 0.1056, 0.8312, 0.1776], ["O", 0.1462, 0.7757, 0.9945], ["N", 0.7885, 0.0013, 0.1525], ["O", 0.8988, 0.3713, 0.0725], ["Lu", 0.4809, 0.0363, 0.7384], ["Lu", 0.7264, 0.7888, 0.8703], ["O", 0.6579, 0.7914, 0.0544], ["Al", 0.4122, 0.1197, 0.0642], ["Al", 0.0699, 0.5571, 0.2945], ["Al", 0.39, 0.7032, 0.1722], ["N", 0.0262, 0.0254, 0.6879], ["O", 0.1551, 0.5537, 0.6756], ["O", 0.8177, 0.6137, 0.8842], ["N", 0.0513, 0.4028, 0.2539], ["Lu", 0.7577, 0.6504, 0.5969], ["O", 0.1617, 0.5351, 0.4137], ["O", 0.9584, 0.627, 0.3848], ["Al", 0.7673, 0.4065, 0.5152], ["Al", 0.6519, 0.1005, 0.1437], ["O", 0.2331, 0.3522, 0.8299], ["Al", 0.3093, 0.6237, 0.6528], ["Al", 0.2309, 0.412, 0.6897], ["O", 0.7809, 0.4715, 0.6554], ["N", 0.5172, 0.6105, 0.2249], ["O", 0.679, 0.5293, 0.0551], ["Lu", 0.4714, 0.3269, 0.5836], ["O", 0.1952, 0.3019, 0.592], ["N", 0.6601, 0.2835, 0.5294], ["N", 0.3426, 0.6629, 0.0241], ["O", 0.379, 0.6883, 0.774], ["N", 0.1163, 0.1845, 0.4042], ["O", 0.4274, 0.9416, 0.3857], ["O", 0.9622, 0.4065, 0.8036], ["N", 0.7147, 0.3675, 0.8722], ["Al", 0.9083, 0.8774, 0.4185], ["Al", 0.8125, 0.0914, 0.2919], ["Al", 0.1977, 0.3592, 0.1691], ["Al", 0.5411, 0.891, 0.0245], ["N", 0.4014, 0.2225, 0.4308], ["O", 0.3939, 0.2051, 0.7032], ["O", 0.0945, 0.6312, 0.1644], ["O", 0.5649, 0.346, 0.2848], ["N", 0.185, 0.9959, 0.2109], ["O", 0.6551, 0.7759, 0.6828], ["O", 0.909, 0.7817, 0.0302], ["Al", 0.6475, 0.6549, 0.1442], ["Al", 0.9687, 0.8684, 0.6915], ["O", 0.0177, 0.8568, 0.5241], ["Lu", 0.3098, 0.8582, 0.9345], ["Al", 0.9476, 0.1191, 0.8038], ["Lu", 0.5911, 0.8886, 0.5056], ["Al", 0.829, 0.3544, 0.7516], ["Al", 0.1661, 0.0687, 0.0584], ["Lu", 0.218, 0.1467, 0.743], ["Lu", 0.0883, 0.6701, 0.5219], ["O", 0.9559, 0.1434, 0.2059], ["O", 0.3362, 0.3848, 0.2249]]}, "run_times": ["r²SCAN and HSE06 on the channel's crystal in our DFT code (4 atoms): 11 s on 16 vCPUs (Intel Xeon).", "melt, quench and vibrations of the glass with PET-MAD, 6 runs (122 atoms): 2,186 to 2,506 s each on 4 vCPUs (AMD EPYC).", "r²SCAN relaxation of the glass in our DFT code, 6 runs (122 atoms): 172 to 627 s each on 16 vCPUs (AMD EPYC, Intel Xeon).", "levels of the glass in our DFT code, once with HSE06 and twice with dielectric-dependent PBE0, 6 runs (122 atoms): 349 to 1,101 s each on 16 vCPUs (AMD EPYC, Intel Xeon).", "melt and quench of the insulator on the channel with PET-MAD, 10 runs (298 atoms): 1,158 to 2,113 s each on 16 vCPUs (AMD EPYC).", "r²SCAN relaxation of the stack in our DFT code, 10 runs (388 atoms): 337 to 1,440 s each on 16 vCPUs (AMD EPYC, Intel Xeon)."]}